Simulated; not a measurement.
{"formula": "K2NaGaF6", "space_group": "Fm-3m", "property": "refractive index and optical absorption", "method": {"name": "r²SCAN by independent particles, moved to HSE06's gap, without excitons, local fields, phonons or spin–orbit coupling", "program": "dft", "known_error": "In our tests on 54 crystals with direct gaps over 1.2 eV, it missed the refractive index measured below the gap by 3% on average, while Abbe numbers were about a quarter too high, and absorption near the edge was often only half the measured."}, "notes": ["The onsets rest on HSE06's gap, which is too narrow in such halides, and leave out excitons, which lower a real edge and so take back part of that error. In our tests on five, that gap lay from 1.5 eV under the measured edge of absorption to 0.3 above it.", "The remaining notes are on the crystal's structure and ground state.", "The gap of a halide in r²SCAN is typically 25 to 35% too narrow, by our tests."], "structure": {"cell": {"a": 8.213}, "sites": [["K", "8c", 0.25, 0.25, 0.25], ["Na", "4a", 0, 0, 0], ["Ga", "4b", 0.5, 0.5, 0.5], ["F", "24e", 0.2696, 0, 0]], "relaxed_in": "r²SCAN", "starting_structure": "a calculated one from the Materials Project"}, "values": {"refractive_index_at_long_wavelengths": 1.41, "electronic_permittivity": 1.99, "refractive_index_at_589_nm": 1.41, "abbe_number": 110, "onset_of_direct_absorption_at_1_per_μm_eV": 9.12, "onset_above_band_gap_eV": 0.4, "onset_of_direct_absorption_at_10_per_μm_eV": 9.45, "direct_absorption_at_589_nm_per_μm": 0, "efficiency_of_an_ideal_solar_cell_0.5_μm_thick_by_direct_absorption_percent": 0.0}, "ground_state": {"method": "r²SCAN", "program": "dft", "energy_above_hull_meV_per_atom": 0, "magnetic_order": "none"}, "notes_on_the_results": {"notes": ["Every transition is moved up by 1.39 eV, which makes the least direct gap 8.71 eV, as in HSE06. That is also its band gap.", "The transition across r²SCAN's least direct gap, at Γ, is forbidden or nearly so: its Kane energy 2|p|²/m is under 0.01 eV. The first transition at that point whose mean Kane energy is 1 eV or more lies 0.41 eV higher.", "Direct absorption that is under 1 per μm, but can still matter in a thick piece, begins at the least direct gap of 8.71 eV.", "Up to 16 eV, the mean ε₂, smoothed by 0.1 eV, has peaks of 1.0 at 11.3 eV, 1.4 at 12.5 eV, 2.4 at 13.4 eV and 1.4 at 15.2 eV."]}, "run_times": {"this_property": ["HSE06 single point (10 atoms, 4×4×4 k-mesh): 7 s on 16 vCPUs (AMD EPYC).", "r²SCAN single point with independent-particle optics (10 atoms, 5×5×5 k-mesh, 76 bands, k·p interpolation between the k-points): 20 s on 4 vCPUs (AMD EPYC).", "r²SCAN single point with independent-particle optics (10 atoms, 5×5×5 k-mesh, 1 k-point for the optics, 23 empty bands): 6 s on 4 vCPUs (AMD EPYC).", "Together these used 3.6 vCPU-minutes."]}}